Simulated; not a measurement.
{"fragment": "SiBrCl", "formula": "SiBrCl", "face": "ZrSi₂(021)", "about": "Part of a network of reactions for the thermal atomic layer deposition of ZrSi2 on itself. The slab was cut from the crystal at rev-vdW-DF2's lattice (a = 3.698, b = 14.789, c = 3.674 Å), and is 8.9 Å thick, with its lowest 56% of atoms held and Si outermost. In rev-vdW-DF2 it had the lowest surface energy, by only 2.8%, of 36 endings of 9 low-index faces that aren't polar, each in its smallest cell, at chemical potentials midway between those of the film's equilibria with its two neighbouring solids. In rev-vdW-DF2's tests of this slab with Cl, CO and an adatom, a finer k-mesh than the energies' moved an energy of adsorption by up to 0.02 eV (1.3%), a wider cell (where the site was the same) by 0.03 eV (2.3%), and more held layers by 0.10 eV (7.1%), where the percentages are of those energies' mean size. By rev-vdW-DF2's static energies this ending would take up more Si even at the film's Si-poor limit, so a lone fragment here binds to a face that would probably be partly covered.", "method": "Plane-wave PAW DFT. rev-vdW-DF2 made the structures and vibrations, from starts that learned potentials proposed, and r²SCAN+rVV10, optB88-vdW and RPBE are single points on those structures. optB88-vdW is close kin to rev-vdW-DF2, so their agreement shows little, and RPBE has no dispersion, so it binds large fragments too weakly. A star marks what is adsorbed. Each fragment is alone in its cell on a clean face, where a film that grows is crowded and rough. Energies are electronic, with no zero-point energy unless they say so. The slab is Zr18Si36, with its lowest 30 atoms held, in a cell of 0.92 nm² by 25 Å, with a dipole correction. Its k-mesh is 2×2 shifted for structures and 3×3 for energies, which are extrapolated from a Gaussian smearing of 0.2 eV. Each energy had a search for lower electronic states. rev-vdW-DF2's also tested for a magnet, and the other methods have spin only where it found one. Free molecules and solids were relaxed in rev-vdW-DF2 too, in cells and meshes of their own, and each method has one cutoff for them and the slab. Atoms count as bonded within 1.22 times the sum of their covalent radii plus 0.1 Å, and hollows of different stacking aren't told apart. Wavenumbers are with the slab held still, so by the reduced mass the stretch of a bond to one of its atoms is too low, by up to about half where that atom is much the lighter.", "search": "The learned potential PET-MAD relaxed 112 starts, which were made by docking it at random sites. It then tried 64 changes to the lowest. Another learned potential relaxed 144 more starts. DFT relaxed 5 of the proposed structures.", "known_errors": ["Against 9 binding energies of H, O and small molecules on Ru, Rh and Ir, derived from measurements, the mean absolute error was 0.33 eV (29% of the mean size) in rev-vdW-DF2, 0.49 (43%) in r²SCAN+rVV10, 0.33 (29%) in optB88-vdW and 0.29 (25%) in RPBE. In rev-vdW-DF2, all of them were too strong. RPBE's error is mostly that of NH₃ and two alkanes, which it binds too weakly or not at all. In rev-vdW-DF2, 7 differences between them of over 0.2 eV (0.61 on average) were 25% off, and 100% had the right sign. So rev-vdW-DF2 missed our pass mark (0.2 eV and 25%, with differences under 50% off and 85% right in sign). Trends between faces are barely tested. No measured case had a halogen, a precursor or a large ligand, or was on Mo or a compound.", "A random 75 early fragments were searched again, about three times as hard and from another seed. In rev-vdW-DF2 that found a state over 0.1 eV lower (3% of a mean formation energy) in 6 of them, by at most 0.8 eV. The larger ones among them had had about 50 to 65 starts on PET-MAD, where later ones have 112."], "first_starts_that_became_something_else_on_PET-MAD": {"SiCl* + Br*": 8, "Br* + Cl* + Si*": 6, "SiBr* + Cl*": 5}, "formation_energy_eV": {"reaction": "HCl(g) + SiH4(g) + HBr(g) → SiBrCl* + 3 H2(g)", "rev-vdW-DF2": -2.57, "r²SCAN+rVV10": -2.69, "optB88-vdW": -2.57, "RPBE": -1.78, "range": "0.91 eV, 38% of their mean size (0.12 eV without RPBE)", "signs": "agree"}, "in_rev-vdW-DF2": {"bonded": "Si to 2 Si and 1 Zr", "bonds_to_the_slab_Å": {"Si2–Si(s)": [2.4, 2.4], "Si2–Zr(s)": [3.29]}, "own_bonds_Å": {"Cl1–Si2": 2.1, "Si2–Br3": 2.29}, "bader_charge_e": -0.27, "bader_charges_e": {"Cl1": -0.74, "Si2": 1.09, "Br3": -0.62}, "work_function_eV": {"clean": 4.95, "with_it": 5.13}, "d_band_centre_of_the_bonded_atoms_when_clean_eV": 1.29, "largest_move_of_a_slab_atom_Å": 0.11, "wavenumbers_cm-1": "33 47 60 71 109 184 275 358 487", "poses_and_their_eV_above_it_on_the_structures_mesh": [["Si to 2 Si and 1 Zr", 0.0], ["Si to 2 Si and 2 Zr; Br to 1 Zr", 0.01], ["Si to 2 Si and 1 Zr", 0.02], ["Cl to 1 Zr; Si to 2 Si and 2 Zr", 0.05]], "structure_Å": "Cl1 0.00 0.00 2.58; Si2 1.26 -0.85 1.14; Br3 2.84 -1.91 2.42; Zr(s) 3.08 -2.07 -1.32; Si(s) 0.39 -2.40 -0.46; Si(s) 2.37 0.55 -0.46"}, "doubts": ["Some of these results are doubtful; see the notes after them."], "notes_on_the_results": {"doubts": ["In DFT 1 of its 5 starts didn't stay whole, and the lowest of those became SiCl* + Br*, so this minimum may be a high and short-lived one, whose energy is no guide to how strongly the face binds it."]}, "run_times": ["a search for a fragment's poses with the learned potential PET-MAD (57 atoms): 176 s on 16 vCPUs (Intel Xeon).", "relaxations with a learned potential, and not DFT (57 atoms): 19 s on one shared H100.", "rev-vdW-DF2 relaxation of a slab, 6 runs (54 to 57 atoms): 18 to 324 s each on 16 vCPUs (AMD EPYC, Intel Xeon).", "rev-vdW-DF2 single point on a slab, with a search for lower electronic states, 4 runs (54 to 57 atoms): 11 to 339 s each on 16 vCPUs (AMD EPYC, Intel Xeon).", "r²SCAN+rVV10 single point on a slab, with a search for lower electronic states, 2 runs (54 to 57 atoms): 105 to 127 s each on 16 vCPUs (Intel Xeon).", "optB88-vdW single point on a slab, with a search for lower electronic states, 2 runs (54 to 57 atoms): 22 to 50 s each on 16 vCPUs (AMD EPYC, Intel Xeon).", "RPBE single point on a slab, with a search for lower electronic states, 2 runs (54 to 57 atoms): 16 to 28 s each on 16 vCPUs (AMD EPYC, Intel Xeon).", "rev-vdW-DF2 force constants of an adsorbate by finite differences in the DFT code (57 atoms): 151 s on 16 vCPUs (AMD EPYC)."]}